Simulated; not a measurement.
{"formula": "Hf2Ni2Ag", "space_group": "P4/mbm", "property": "optical response and colour of a metal", "method": {"name": "r²SCAN", "program": "dft", "known_error": "In our tests on 21 metals, its reflectance near 633 nm missed the measured one by 4 percentage points in the median, but by 19 to 28 in copper, TiN and AuAl₂, and in an earlier test by 38 in VN."}, "notes": ["The spectrum is that of independent particles, without local fields or spin–orbit coupling. The free electrons' damping isn't calculated, but taken as 0.1 eV. The transitions between bands are smeared by 0.1 eV, and their lifetimes, which would smooth peaks and dips, are left out.", "A reflectance is a flat surface's at normal incidence, and the colour is that of its mirror reflection in daylight. They and ε are means over polarisations. The film is free-standing and has that mean ε, and the sunlight is AM1.5G. The sphere is far smaller than the wavelength, and a value for a range is a mean over photon energy. The dip is the lowest clear local minimum from 390 to 750 nm, and its place is only rough.", "r²SCAN puts the filled d bands of Ag too high, so any transitions from them begin too low, in a true metal by some tenths of an eV.", "The lowest plasmon is taken as the first energy at which ε₁ rises through zero with an ε₂ under 2, or under 5 if that zero is sharp. The strongest peak of energy loss can lie far higher. Over 8 eV ε₁ often grazes zero, so the plasmon can be many eV wide, and another zero could have counted. Its energy hasn't been tested against measurement."], "structure": {"cell": {"a": 7.067, "c": 3.213}, "sites": [["Hf", "4g", 0.1689, 0.6689, 0], ["Ni", "4h", 0.3741, 0.8741, 0.5], ["Ag", "2b", 0, 0, 0.5]], "relaxed_in": "r²SCAN", "starting_structure": "a calculated one from the Alexandria database"}, "values": {"unscreened_plasma_energy_of_free_electrons_eV": 3.9, "least_unscreened_plasma_energy_over_polarisations_eV": 3.37, "polarisation_of_plasmon_and_onset": "along c", "lowest_plasmon_eV": 14.2, "interband_onset_eV": null, "reflectance_percent": {"450 nm": 46, "550 nm": 49, "633 nm": 52, "650 nm": 52}, "permittivity_at_633_nm": {"ε1": 2.5, "ε2": 20}, "dip_in_reflectance": {"wavelength_nm": 430, "reflectance_percent": 45}, "interband_ε2": {"0.5 eV": 76, "0.75 eV": 53, "1 eV": 26, "1.25 eV": 21, "1.5 eV": 17, "2 eV": 20, "3 eV": 15, "5 eV": 8.1}, "colour_CIELAB": {"L*": 76, "a*": 2, "b*": 4, "C*": 4}, "sunlight_absorbed_by_an_opaque_piece_percent": 43, "daylight_through_a_10_nm_film_percent": 26, "width_of_hyperbolic_range_eV": 0.0, "absorption_of_a_small_sphere_in_water_um2_per_um3": {"400 to 700 nm": 15, "700 to 1350 nm": 6.8}, "mean_interband_ε2_from_800_to_2500_nm": 35}, "ground_state": {"method": "r²SCAN", "program": "dft", "energy_above_hull_meV_per_atom": 30, "magnetic_order": "none"}, "notes_on_the_results": {"notes": ["The free electrons' plasma energy is 3.90 eV (3.4 across c and 4.8 along c). The plasmon is given for light polarised along c, where the crystal conducts best. That polarisation's ε₁ first rises through zero at 2.22 eV, but with an ε₂ of 12 that is too damped to count as a plasmon. The lowest zero that is sharp, or has little loss, is the plasmon at 14.20 eV.", "Up to 8 eV, the mean ε₂ of the transitions between bands has a local peak of 20 at 2.0 eV. For light polarised along c, the ε₂ of the transitions between bands is already over 1 at 0.3 eV, the lowest energy that is looked at, so no onset is given. A clear window, in which it stays under 1 just above the plasmon, is looked for only where the plasmon lies under 5 eV.", "At 633 nm, by axis, ε is 4.9 + 22i across c and −2.4 + 17i along c.", "The absorption of a small sphere of it in water has no strong, clear peak between 0.5 and 5 eV, but rises to 61 μm² per μm³ by 5 eV. The sphere's plasmon needs ε₁ near −3.5 and a small ε₂.", "From 1.49 eV to 2.21 eV, ε₁ is negative for one polarisation and positive for another, and that is the widest of several such stretches. But to count as hyperbolic it has to be larger in size than ε₂ in both, and no such range is 0.05 eV wide. Within that stretch it comes nearest at 1.66 eV, where ε is 4.4 + 14i across c and −5.4 + 17i along c."]}, "run_times": {"this_property": ["r²SCAN single point with independent-particle optics (10 atoms, 400 k-points, 200-point k-mesh for the optics, 200 bands, k·p interpolation between the k-points): 2.7 min on 4 vCPUs (Intel Xeon)."]}}